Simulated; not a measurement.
{"formula": "In4As3P", "space_group": "P-43m", "property": "self-trapping of a carrier as a small polaron", "of": {"carrier": "electron"}, "method": {"name": "r²SCAN+rVV10 supercell at one k-point, searched from several distortions in PBEsol, with the carrier's self-interaction avoided by taking its energy from an orbital of the distorted, neutral cell and its forces from a run with a twentieth of it", "program": "VASP 6.6.1, with our DFT code for the permittivities", "known_error": "In 34 cases in oxides and halides, of which only three were free holes, it agreed with measurement on whether a carrier traps itself."}, "notes": ["A starting distortion around a single atom was calculated for In, and for no other element."], "caution": "Some of these results are doubtful; see the notes after them.", "structure": {"cell": {"a": 6.032}, "sites": [["In", "4e", 0.246, 0.246, 0.246], ["As", "3c", 0, 0.5, 0.5], ["P", "1a", 0, 0, 0]], "relaxed_in": "r²SCAN+rVV10", "starting_structure": "an ordered model of a disordered alloy, made by putting other elements into a structure from the Materials Project or the Crystallography Open Database and relaxing it with the learned potential PET-OMat"}, "values": {"trapping_energy_eV": 0.0}, "ground_state": {"method": "r²SCAN+rVV10", "program": "our DFT code", "energy_above_hull_meV_per_atom": 3, "magnetic_order": "none"}, "notes_on_the_results": {"notes": ["The supercell has 48 atoms, and its images lie 10.4 Å apart. In that cell, at one mean-value k-point, away from Γ, VASP relaxed two starting distortions with PBEsol, in which none bound the electron, and then the likeliest of them with r²SCAN+rVV10. In r²SCAN+rVV10, at that k-point, the undistorted cell's lowest empty orbital is 59% on In, 29% on As and 12% on P, counting only what lies within spheres about the atoms, which would miss much of it if it is s-like.", "No self-trapped electron was found. From the likeliest starting structure it spread too far to count as localised in both functionals, even when the forces that it exerts on the atoms were artificially increased. So the trapping energy is given as 0. A large polaron, wider than the cell, isn't ruled out.", "Another form of this crystal is 1 meV per atom lower, so this one may be unstable to a distortion that this supercell can't hold.", "The remaining notes are on the crystal's structure and ground state.", "In r²SCAN+rVV10, a gap as narrow as this crystal's is often half the real one, or less."]}, "run_times": {"this_property": ["Our DFT code, r²SCAN single point, 2 runs (8 atoms): 6 s (54 k-points) and 9 s (256 k-points) on 4 vCPUs (AMD EPYC).", "Our DFT code, r²SCAN single point with band energies, 3 runs (8 atoms, 5×5×5 k-mesh): from 6 s (bands at 2 k-points) to 11 s (bands at 36 k-points) on 4 vCPUs (AMD EPYC), summing to 26 s.", "Our DFT code, r²SCAN DFPT permittivity and Born charges with their ground state (8 atoms, 54 k-points): 2.2 min on 4 vCPUs (AMD EPYC).", "Our DFT code, r²SCAN DFPT Γ-point phonons with their ground state (8 atoms, 54 k-points): 11 min on 4 vCPUs (AMD EPYC)."]}}